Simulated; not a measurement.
{"formula": "Y3MnGaS7", "space_group": "P6_3", "property": "dielectric response", "method": {"name": "r²SCAN finite displacements for the vibrations and the Born charges, by forces and Berry phases, and HSE06 perturbation theory for the electronic permittivity, at 0 K, in its magnetic order", "program": "dft", "known_error": "In our tests of this method on magnetic insulators in which HSE06 gave a value, most of them with a U, the electronic permittivity was typically 5% from the measured one (12 crystals, whose mean errors reached 10%), and the static one typically 7% (15, many measured at room temperature, whose mean errors reached 21%)."}, "notes": ["Perturbation theory here doesn't take r²SCAN with spin, so the electronic permittivity is HSE06's, on the same structure.", "The indices and the reflectance, at normal incidence, hold well below the gap and above the vibrations, and the polarisability is by Clausius and Mossotti's relation. A single permittivity is a mean over directions, and the single index and the reflectance follow from the mean electronic permittivity. The principal indices are listed lowest first, and the birefringence is their spread.", "Tensors have x along a and y in the plane of a and b, and a Born tensor is that of the atom at its site's listed position, with a row for each direction of the field. An element's sites are numbered in the structure's order.", "The listed frequencies are harmonic, at Γ and transverse, with each degenerate set given once. Stability away from Γ wasn't calculated.", "The static permittivity is for a cell that keeps its shape, so it leaves out any part from a piezoelectric strain.", "The remaining notes are on the crystal's structure and ground state.", "r²SCAN can choose the wrong magnetic order, or give one to a crystal that really has none."], "caution": "The crystal's structure or ground state is in some doubt; see the notes after the results.", "structure": {"cell": {"a": 9.693, "c": 6.147}, "sites": [["Y", "6c", 0.1516, 0.3794, 0], ["Mn", "2a", 0, 0, 0.3211], ["Ga", "2b", "1/3", "2/3", 0.4251], ["S", "2b", "1/3", "2/3", 0.7907], ["S", "6c", 0.0912, 0.5724, 0.2658], ["S", "6c", 0.1044, 0.2425, 0.587]], "relaxed_in": "r²SCAN", "starting_structure": "a guess, made by putting other elements into another crystal's structure, and relaxing or resizing it with learned potentials"}, "values": {"static_permittivity": 16.2, "electronic_permittivity": 6.41, "ionic_permittivity": 9.81, "refractive_index": 2.53, "principal_refractive_indices": [2.512, 2.512, 2.57], "birefringence": 0.058, "reflectance_below_the_gap": 0.188, "electronic_polarisability_Å3_per_formula_unit": 38.4, "static_permittivity_tensor": [[15.8, 0, 0], [0, 15.8, 0], [0, 0, 17.0]], "electronic_permittivity_tensor": [[6.31, 0, 0], [0, 6.31, 0], [0, 0, 6.6]], "born_charges_e": [{"site": "Y", "mean": 4.02, "tensor": [[3.43, -0.12, 0.21], [-0.01, 4.85, 0.57], [0.13, -0.06, 3.79]]}, {"site": "Mn", "mean": 2.28, "tensor": [[1.93, -0.02, 0], [0.02, 1.93, 0], [0, 0, 2.97]]}, {"site": "Ga", "mean": 2.65, "tensor": [[2.45, 0.06, 0], [-0.06, 2.45, 0], [0, 0, 3.06]]}, {"site": "S1", "mean": -2.38, "tensor": [[-2.21, -0.03, 0], [0.03, -2.21, 0], [0, 0, -2.71]]}, {"site": "S2", "mean": -2.32, "tensor": [[-2.53, 0.18, 0.22], [0.21, -2.36, -0.1], [0.42, -0.12, -2.07]]}, {"site": "S3", "mean": -2.55, "tensor": [[-2.57, -0.01, 0.17], [-0.13, -2.26, -0.47], [0.1, -0.21, -2.83]]}], "infrared_active_frequencies_cm-1": [63, 96, 97, 103, 117, 154, 154, 170, 191, 196, 204, 208, 225, 232, 242, 243, 258, 291, 296, 351, 352, 387], "permittivity_that_each_adds": [0.0, 0.01, 0.3, 0.06, 0.23, 0.08, 0.59, 1.58, 0.38, 2.04, 0.76, 1.79, 0.03, 0.62, 0.07, 0.42, 0.49, 0.09, 0.03, 0.15, 0.02, 0.09], "other_optical_frequencies_cm-1": [86, 90, 99, 100, 113, 119, 142, 157, 172, 178, 202, 203, 212, 232, 233, 245, 259, 262, 276, 277, 294, 357, 361, 387], "highest_polar_longitudinal_frequency_cm-1": 404}, "ground_state": {"method": "r²SCAN", "program": "dft", "energy_above_hull_meV_per_atom": 12, "magnetic_order": "antiferromagnetic"}, "notes_on_the_results": {"notes": ["Of the 9.81 that the ions add to the mean permittivity, 2.04 comes from the vibration at 196 cm⁻¹ (kinetic energy 77% S and 22% Y), 1.79 from that at 208 cm⁻¹ (73% S and 14% Mn) and 1.58 from that at 170 cm⁻¹ (40% S, 38% Y and 17% Ga). The lowest vibration that adds 0.1 or more is at 97 cm⁻¹ (70% Y, 13% Mn and 11% S), and adds 0.30. The polar vibrations' mean frequency, weighted by what each adds and taken over inverse squares, is 184 cm⁻¹.", "The lowest optical vibration's kinetic energy is 79% Y and 19% S, and the highest one's 78% S and 21% Ga.", "For comparison, the crystal was relaxed again and calculated wholly in PBEsol, with a U of 3.9 eV on Mn. Its volume there is 3.6% smaller. Its gap on the k-mesh is then 2.06 eV. That gives a mean electronic permittivity of 7.85 and a static one of 17.2, with the lowest vibration at 62 cm⁻¹. That relaxation, and any run in PBEsol with phonons or Berry phases, count in this record's times, but not in its values.", "The remaining notes are on the crystal's structure and ground state.", "Without a U, the gap in r²SCAN of a compound with moments on an open d shell can be several times too narrow."]}, "run_times": {"this_property": ["r²SCAN finite-difference Γ-point phonons with their ground state (24 atoms, 45 k-points, spin-polarised): 19 min on 16 vCPUs (Intel Xeon).", "r²SCAN single point with Berry-phase polarisation, 25 runs (24 atoms, 45 k-points, spin-polarised): 24 to 60 s each on 16 vCPUs (Intel Xeon), summing to 17 min.", "HSE06 single point (24 atoms, 12 k-points, spin-polarised): 2.0 min on 16 vCPUs (Intel Xeon).", "HSE06 DFPT permittivity and Born charges with their ground state (24 atoms, 12 k-points, further k-points of its own for the field's response, spin-polarised): 14 min on 32 vCPUs (Intel Xeon).", "PBEsol+U single point (24 atoms, 36 k-points, spin-polarised): 35 s on 4 vCPUs (AMD EPYC).", "PBEsol+U single point (24 atoms, 96 k-points, spin-polarised): 16 s on 16 vCPUs (AMD EPYC).", "PBEsol+U relaxation (24 atoms, 36 k-points, spin-polarised, 6 steps): 26 s on 16 vCPUs (AMD EPYC).", "PBEsol+U single point with band energies, 3 runs (24 atoms, 96 k-points, spin-polarised): from 44 s (bands at 51 k-points) to 68 s (bands at 98 k-points) on 16 vCPUs (AMD EPYC), summing to 2.8 min.", "PBEsol+U DFPT Γ-point phonons, permittivity and Born charges with their ground state (24 atoms, 45 k-points, further k-points of its own for the field's response, spin-polarised): 5.8 min on 16 vCPUs (Intel Xeon).", "Together these used 20 vCPU-hours."]}}